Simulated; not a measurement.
{"formula": "CuP2TeO8", "space_group": "P2_1/m", "property": "magnetic ground state among collinear orders", "method": {"name": "r²SCAN", "program": "dft", "known_error": "On insulators without a U in our tests, it told rightly whether a magnet has a net moment or is an antiferromagnet in 124 of 135, missed measured ordered moments by 0.4 μB on average, and gave an order to 9 of 22 that really have none. Its competing phases and elements may have used one too. Put on one zero, their energies agreed within 0.13 meV per atom in nine of ten, but about one magnetic run in fifty ended in another state."}, "notes": ["The moments are spins alone, and a site's is that within a sphere whose radius is about 0.4 of its atom's shortest bond.", "A label such as O2 counts that element's sites, in the structure's order.", "The values with spin–orbit coupling rest on a further run, with no atom moved and the spins started along c. All the others leave it out.", "r²SCAN binds monovalent Cu in oxides too weakly against divalent Cu and the metal, by about 0.1 eV for each Cu atom in our test against measurement. So it makes Cu₂O unstable against CuO and Cu, though the real one is stable."], "caution": "Some of these results are doubtful; see the notes after them.", "values": {"magnetic_order": "antiferromagnetic", "kind_of_order_is_decided_in_this_method": true, "net_moment_μB_per_formula_unit": 0.0, "site_moments_μB": {"Cu": [0.7, -0.7], "O2": [0.05, -0.05], "O4": [0.05, -0.05], "O5": [0.04, -0.04]}, "with_spin_orbit": {"sizes_of_spin_moments_μB": {"Cu": 0.7}}, "without_it_on_the_same_k_points": {"sizes_of_spin_moments_μB": {"Cu": 0.7}}, "list_of_orders": [{"order": "the ground state's order (spins opposed in none of the Cu–Cu pairs at 4.96 Å, half at 5.09 Å and half at 6.82 Å)", "energy_meV_per_magnetic_atom": -15.0}, {"order": "spins opposed in all of the Cu–Cu pairs at 4.96 Å, half at 5.09 Å and half at 6.82 Å", "energy_meV_per_magnetic_atom": -14.9}, {"order": "spins opposed in none of the Cu–Cu pairs at 4.96 Å, all at 5.09 Å and all at 6.82 Å", "energy_meV_per_magnetic_atom": -5.3}, {"order": "spins opposed in all of the Cu–Cu pairs at 4.96 Å, all at 5.09 Å and all at 6.82 Å", "energy_meV_per_magnetic_atom": -5.1}, {"order": "parallel spins", "energy_meV_per_magnetic_atom": 0}]}, "structure": {"cell": {"a": 4.957, "b": 6.39, "c": 9.831, "beta": 102.72}, "sites": [["Cu", "2e", 0.2164, 0.25, 0.1954], ["P", "2e", 0.7395, 0.25, 0.4017], ["P", "2e", 0.8597, 0.25, 0.8828], ["Te", "2e", 0.2646, 0.25, 0.6693], ["O", "2e", 0.1574, 0.25, 0.8431], ["O", "2e", 0.4282, 0.25, 0.386], ["O", "2e", 0.8658, 0.25, 0.5611], ["O", "2e", 0.9226, 0.25, 0.0394], ["O", "4f", 0.3066, 0.5586, 0.1837], ["O", "4f", 0.1529, 0.5629, 0.6688]], "relaxed_in": "r²SCAN", "starting_structure": "a calculated one from the Materials Project"}, "ground_state": {"method": "r²SCAN", "program": "dft", "energy_above_hull_meV_per_atom": 22}, "notes_on_the_results": {"notes": ["By their coarse meshes of k-points, the list's energies can be several meV off.", "The crystal's relaxation moved far from the starting structure.", "Spins are parallel out to 4.96 Å, and opposed in half of the Cu–Cu pairs at 5.09 Å and in half at 6.13 Å. The spins form (010) layers 3.2 Å apart, two up and two down.", "This is the lowest state found from 16 collinear starts. The list's distances and energies, per Cu, are from rougher runs with fewer k-points, on the structure relaxed from parallel spins. With the full k-points, and relaxed only where that promised a gain, this state lies 14.9 meV per Cu below parallel spins. Relaxing this order promised next to no gain, so its structure is the one to which the parallel start relaxed. The list leaves out further states, from −4.9 up.", "Without a U, the gap in r²SCAN of a compound with moments on an open d shell can be several times too narrow."]}}